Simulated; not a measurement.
{"material": "amorphous Si₈₇Al₁₃ oxynitride with 43% N", "nominal_atomic_percent": {"Al": 5.01, "N": 26.41, "O": 35.01, "Si": 33.56}, "how_its_cells_were_made": "The learned potential PET-MAD-S 1.6 cooled 6 melts of about 99 atoms (starting temperature 3600 to 4400 K) at 79 to 96 K/ps, with its pressure corrected to DFT's, to 45% of their starting temperature, and then to 300 K in a few ps. VASP, in r²SCAN+rVV10 without spin, then relaxed each glass's atoms and volume at 0 K. Springs kept the hot anions from pairing. So fast a quench leaves more disorder than a real glass has, and the composition may really crystallise or unmix.", "cell": "Number 6 of 6. One cell's values scatter about the glass's.", "atoms_in_the_cell": {"Al": 5, "N": 27, "O": 35, "Si": 34}, "structure": {"method": "A learned potential's quench, last relaxed in r²SCAN+rVV10 by our DFT code.", "cubic_cell_side_angstrom": 10.64, "positions_angstrom": {"Al": [[6.61, 9.17, 5.0], [4.43, 3.74, 2.91], [1.61, 4.68, 2.14], [1.76, 3.39, 7.43], [9.74, 10.49, 2.58]], "N": [[5.69, 2.26, 9.45], [4.75, 2.33, 4.2], [6.28, 10.29, 8.65], [5.41, 8.81, 6.4], [8.71, 5.5, 4.61], [5.38, 7.56, 8.88], [4.56, 0.93, 6.71], [5.07, 3.58, 6.76], [8.13, 1.78, 8.0], [2.24, 0.76, 1.67], [1.53, 10.54, 7.53], [7.81, 7.83, 4.91], [1.75, 3.81, 0.48], [2.2, 3.15, 3.05], [1.31, 5.2, 8.17], [6.34, 6.13, 6.46], [5.59, 10.04, 3.65], [7.88, 0.89, 10.61], [4.2, 2.81, 1.27], [2.61, 2.96, 5.9], [8.1, 9.8, 2.14], [7.07, 1.6, 2.83], [0.31, 2.5, 7.98], [3.87, 6.24, 6.9], [9.92, 0.38, 6.61], [7.82, 6.96, 2.2], [1.36, 0.9, 4.57]], "O": [[10.03, 1.2, 1.49], [2.33, 7.91, 7.98], [2.03, 9.43, 10.1], [5.64, 0.54, 1.06], [8.04, 8.23, 8.76], [9.41, 2.95, 10.12], [3.2, 3.53, 8.74], [2.25, 7.14, 3.91], [3.28, 5.4, 2.33], [9.38, 8.29, 0.38], [4.7, 7.56, 3.2], [3.87, 9.25, 1.33], [10.63, 8.67, 8.66], [5.47, 4.86, 9.09], [9.29, 0.7, 4.01], [3.3, 5.91, 10.0], [4.32, 5.22, 4.55], [8.03, 2.32, 5.39], [9.87, 6.35, 9.46], [5.66, 6.28, 0.61], [9.26, 6.6, 6.97], [7.14, 10.62, 6.07], [9.11, 4.38, 7.89], [3.65, 0.76, 10.18], [9.04, 3.3, 3.12], [10.35, 0.51, 9.58], [0.93, 9.01, 5.4], [10.25, 7.5, 3.77], [0.15, 5.19, 2.87], [0.58, 9.64, 2.71], [6.71, 8.65, 0.27], [3.0, 9.67, 3.69], [6.01, 4.71, 2.7], [1.13, 6.53, 6.0], [0.24, 3.55, 4.95]], "Si": [[4.96, 5.15, 6.11], [8.71, 7.0, 3.75], [6.48, 5.97, 1.92], [5.23, 7.35, 7.17], [8.4, 2.01, 3.82], [3.62, 6.39, 3.57], [4.92, 6.19, 9.81], [0.18, 0.82, 8.05], [0.79, 10.53, 5.89], [7.22, 0.49, 1.48], [1.77, 10.61, 3.17], [9.47, 7.93, 9.45], [5.67, 1.09, 3.6], [9.5, 1.41, 0.02], [6.58, 8.73, 9.3], [4.31, 9.17, 2.92], [4.22, 2.29, 5.88], [4.83, 1.69, 0.19], [10.07, 5.65, 8.03], [2.33, 4.61, 9.75], [1.53, 9.18, 8.58], [7.0, 1.15, 9.15], [9.88, 4.41, 3.95], [2.52, 2.46, 1.49], [9.37, 2.93, 8.49], [5.58, 10.38, 7.06], [2.22, 6.49, 7.24], [8.36, 1.08, 6.41], [4.96, 3.45, 8.46], [1.58, 2.63, 4.58], [2.91, 10.31, 0.5], [8.0, 8.43, 1.23], [0.91, 7.57, 4.73], [7.97, 6.42, 5.92]]}}, "density": {"method": "The volume that VASP's r²SCAN+rVV10 gave after the learned potential's quench.", "known_error": "It was 4% from the measured density (root mean square) in 45 oxide glasses and dense films.", "g_per_cm3": 2.8}, "thermal_conductivity": {"method": "Calculated by the harmonic theory of Allen and Feldman, in r²SCAN+rVV10 without spin, by our plane-wave PAW DFT code. That relaxed the cell's atoms again at its volume, to 0.003 eV/Å, and found its force constants by perturbation theory, at 500 eV and Γ. They were interpolated to 4×4×4 wavevectors, with the long-ranged forces of the Born charges. A mode's diffusivity sums its couplings to the others by the heat flux, and we gave that sum's delta function a Gaussian's standard deviation of 1.6 meV, which is four spacings of the lower half of the modes. The modes have Bose–Einstein statistics, and the structure is frozen at every temperature. Anharmonicity, the long free paths of sound waves, any electrons' heat and a film's interfaces are left out.", "known_error": "It usually reads low, and it failed its check on films. For about 55 bulk oxide glasses at room temperature, it gave a median 0.8 of the measured value, and 0.65 to 1.1 for eight in ten. About a quarter of those were measured as diffusivities, which we multiplied by our own heat capacities. For 19 oxide and nitride films the median was 0.8 too, but that range was 0.5 to 1.6, and it predicted the changes between one laboratory's films no better than assuming none. In–Zn and In–Ga–Zn oxides read 0.45 to 0.75, and no oxide of Hf or Zr could be checked. Other temperatures are nearly unchecked, and the cold values can be much lower still, as Si₃N₄'s was at 100 K.", "cautions": ["Some of these results are doubtful; see the notes after them."], "at_300_k_w_per_m_k": 1.1, "along_x_y_and_z_at_300_k_w_per_m_k": [1.02, 1.16, 1.13], "by_temperature_w_per_m_k": {"100 K": 0.443, "150 K": 0.685, "200 K": 0.866, "250 K": 1.0, "300 K": 1.1, "400 K": 1.24, "500 K": 1.33, "600 K": 1.39}, "notes_on_the_results": {"cautions": ["In this cell, halving or doubling the Gaussian changes the value at 100 K by 10%."]}}, "dielectric_response": {"method": "Perturbation theory in r²SCAN+rVV10 by our DFT code, on a shifted 2×2×2 mesh, with the ions' part from the harmonic modes at Γ. One soft mode can dominate that part in a cell.", "known_error": "These weren't themselves checked against measurements. In 356 oxide cells both constants were a median 2% above those of a method in VASP, whose static constant erred by about 25% against measured oxides. That one was 1.6 to 1.8 times too high for five of nine films with much La or Zr, and only 0.4 to 0.6 of the four highest measured constants, those of Nb₂O₅, SrTa₂O₆, LaLuO₃ and a bismuth borate.", "electronic_dielectric_constant": 3.09, "static_dielectric_constant": 6.52, "mean_born_charges_e": {"Al": 2.74, "N": -2.21, "O": -1.83, "Si": 3.23}}, "run_times": ["r²SCAN+rVV10 relaxation, perturbation theory with a field and Allen–Feldman sums in our DFT code (101 atoms): 391 s on 16 vCPUs (AMD EPYC)."]}